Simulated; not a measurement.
{"formula": "Mg4AgGa2", "space_group": "Cmmm", "property": "plasma frequency and Fermi velocity", "method": {"name": "r²SCAN", "program": "The DFT code and BoltzTraP2 26.3.1", "known_error": "In our tests on 28 metals, its plasma frequencies missed the measured ones by 13% in the median and were mostly too high, most of all in the magnets Fe and FeSn, at 1.7 and 2.6 times the measured."}, "notes": ["BoltzTraP2 interpolated the bands from 1700 irreducible k-points. The sums over the Fermi surface are at 300 K, without spin–orbit coupling. The plasma frequency is Drude's, unscreened. All electrons are taken to have one mean free path λ, which isn't calculated. Correlations that make electrons heavier are left out."], "values": {"plasma_frequency_eV": 6.51, "rms_fermi_velocity_1e5_m_per_s": 10.4, "resistivity_times_mean_free_path_1e-16_ohm_m2": 12.6, "lowest_plasma_frequency_eV": 5.73, "highest_plasma_frequency_eV": 7.5, "resistivity_times_mean_free_path_along_best_axis_1e-16_ohm_m2": 10.6, "resistivity_times_mean_free_path_along_worst_axis_1e-16_ohm_m2": 14.9}, "structure": {"cell": {"a": 7.035, "b": 8.922, "c": 4.46}, "sites": [["Mg", "4e", 0.25, 0.25, 0], ["Mg", "4h", 0.2777, 0, 0.5], ["Ag", "2a", 0, 0, 0], ["Ga", "4j", 0, 0.2322, 0.5]], "relaxed_in": "r²SCAN", "starting_structure": "a calculated one from the Alexandria database"}, "ground_state": {"method": "r²SCAN", "program": "dft", "energy_above_hull_meV_per_atom": 63, "magnetic_order": "none"}, "notes_on_the_results": {"notes": ["The plasma frequency is 7.50 eV along a, 6.18 along c and 5.73 along b, with a root mean square of 6.51. On their own k-mesh, these sums have 0.30 states per eV and atom at the Fermi level.", "The resistivity times λ is 10.6 × 10⁻¹⁶ Ω m² along a, 13.2 along c and 14.9 along b, with a harmonic mean of 12.6."]}, "run_times": {"this_property": ["r²SCAN single point with band energies (7 atoms, 336 k-points, bands at 97 k-points): 14 s on 4 vCPUs (AMD EPYC).", "r²SCAN single point with band energies, 6 runs (7 atoms, 336 k-points): from 9 s (bands at 237 k-points) to 18 s (bands at 1,700 k-points) on 16 vCPUs (AMD EPYC), summing to 73 s.", "BoltzTraP2, band interpolation and Boltzmann transport, 4 runs (7 atoms, 6 bands): from 13 s (97 irreducible k-points) to 37 s (1,700 irreducible k-points) on 4 vCPUs (AMD EPYC), summing to 83 s.", "Together these used 26 vCPU-minutes."]}}